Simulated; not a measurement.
{"formula": "CaB3O3(OH)5·4H2O", "space_group": "P2_1/c", "property": "relaxed structure and ground state", "method": {"name": "RPBE", "program": "dft", "in_general": "The crystal is relaxed with density functional theory in a plane-wave PAW code, using RPBE, a GGA functional, with spin. DFT starts from a learned potential's guess (PET-MAD or PET-OMat) where that lies near the starting structure, and from the starting structure too where the guess goes far. A few collinear magnetic orders are tried wherever a moment survives, and the relaxation keeps the starting symmetry unless such an order lowers it. All this is at 0 K, for perfectly ordered crystals, without zero-point energy, spin–orbit coupling, a Hubbard U or long-range dispersion forces."}, "values": {"volume_Å3_per_atom": 9.71, "density_g_per_cm3": 1.64, "formation_energy_eV_per_atom": -1.439, "band_gap_eV": 5.0, "least_direct_gap_eV": 5.03, "magnetic_order": "none"}, "structure": {"cell": {"a": 8.609, "b": 12.845, "c": 11.031, "beta": 112.59}, "sites": [["Ca", "4e", 0.1664, 0.1237, 0.0358], ["H", "4e", 0.0136, 0.7037, 0.7618], ["H", "4e", 0.157, 0.7507, -0.0049], ["H", "4e", 0.2062, -0.0319, 0.4337], ["H", "4e", 0.1911, 0.1353, 0.5933], ["H", "4e", 0.2995, 0.0782, 0.3164], ["H", "4e", 0.3056, 0.6068, 0.616], ["H", "4e", 0.3295, 0.6221, 0.8225], ["H", "4e", 0.3691, 0.1764, 0.6072], ["H", "4e", 0.3119, 0.1231, 0.8413], ["H", "4e", 0.3489, 0.741, 0.8059], ["H", "4e", 0.3534, 0.1961, 0.3273], ["H", "4e", 0.4055, 0.6065, 0.1617], ["H", "4e", 0.5077, 0.6157, 0.5506], ["B", "4e", 0.0124, 0.5417, 0.7491], ["B", "4e", 0.1634, 0.6034, 0.4131], ["B", "4e", 0.211, 0.5598, 0.2085], ["O", "4e", -0.0132, 0.6497, 0.6949], ["O", "4e", 0.0271, 0.5252, 0.3681], ["O", "4e", 0.1014, 0.0231, 0.6793], ["O", "4e", 0.0802, 0.7007, 0.4338], ["O", "4e", 0.1918, 0.5253, 0.8417], ["O", "4e", 0.2475, 0.1916, 0.5664], ["O", "4e", 0.243, 0.6226, 0.3164], ["O", "4e", 0.2924, 0.5762, 0.1218], ["O", "4e", 0.2983, 0.5655, 0.5394], ["O", "4e", 0.3538, 0.132, 0.2796], ["O", "4e", 0.3819, 0.1503, 0.9274], ["O", "4e", 0.3989, 0.6738, 0.7988]], "relaxed_in": "RPBE", "starting_structure": "one from the Crystallography Open Database (Clark, Acta Crystallographica, 1959, doi:10.1107/S0365110X59000457), to which we added H by geometry", "before_relaxation": {"space_group": "P2_1/c", "cell": {"a": 8.405, "b": 12.06, "c": 10.63, "beta": 114}, "sites": [["Ca", "4e", 0.16, 0.129, 0.022], ["H", "4e", 0.0565, 0.7186, 0.7778], ["H", "4e", 0.154, 0.7328, 0.0218], ["H", "4e", 0.2016, 0.0012, 0.4505], ["H", "4e", 0.2063, 0.1214, 0.6147], ["H", "4e", 0.2621, 0.113, 0.2819], ["H", "4e", 0.3215, 0.5918, 0.6401], ["H", "4e", 0.3351, 0.6268, 0.8426], ["H", "4e", 0.3404, 0.1774, 0.5594], ["H", "4e", 0.3449, 0.0835, 0.882], ["H", "4e", 0.3817, 0.7485, 0.8033], ["H", "4e", 0.3879, 0.2204, 0.3163], ["H", "4e", 0.4121, 0.5927, 0.134], ["H", "4e", 0.4874, 0.6446, 0.5036], ["B", "4e", 0.024, 0.533, 0.768], ["B", "4e", 0.165, 0.608, 0.427], ["B", "4e", 0.211, 0.578, 0.206], ["O", "4e", 0.01, 0.652, 0.72], ["O", "4e", 0.018, 0.532, 0.361], ["O", "4e", 0.081, 0.01, 0.664], ["O", "4e", 0.088, 0.708, 0.457], ["O", "4e", 0.213, 0.514, 0.863], ["O", "4e", 0.216, 0.166, 0.54], ["O", "4e", 0.248, 0.631, 0.326], ["O", "4e", 0.29, 0.601, 0.123], ["O", "4e", 0.296, 0.56, 0.548], ["O", "4e", 0.356, 0.15, 0.264], ["O", "4e", 0.385, 0.149, 0.943], ["O", "4e", 0.414, 0.669, 0.812]]}}, "notes_on_the_results": {"notes": ["Relaxed CaB₃O₃(OH)₅·4H₂O: space group P2_1/c, 116 atoms in the primitive cell, 9.71 Å³ per atom, 1.64 g/cm³", "Neighbours: Ca has 8 O at 2.40 to 2.68 Å. H1, H4, H6 and H11 have 1 O at 0.97 to 0.98 Å, and face 1 O at 2.03 to 2.23 Å (O–H···O 161 to 172°). H2 has 1 O at 0.97 Å, and faces 1 O at 2.66 Å (O–H···O 162°). H3, H7, H8, H10, H12 and H13 have 1 O at 0.98 to 0.99 Å, and face 1 O at 1.79 to 2.00 Å (O–H···O 162 to 179°). H5 has 1 O at 1.00 Å, and faces 1 O at 1.70 Å (O–H···O 166°). H9 has 1 O at 0.97 Å, and faces 1 O at 2.38 Å (O–H···O 159°). B1 and B2 have 4 O at 1.48 to 1.51 Å. B3 has 3 O (2 at 1.38 and 1 at 1.40 Å). O1, O4 and O9 have 1 H at 0.97 to 0.98 Å, 1 B at 1.49 to 1.51 Å and 1 Ca at 2.40 to 2.68 Å. O2 has 2 B at 1.48 Å (125° apart) and 2 Ca at 2.61 and 2.62 Å. O3 and O7 have 2 B at 1.38 to 1.50 Å (122° apart). O5 and O8 have 1 H at 0.98 Å and 1 B at 1.40 to 1.50 Å. O6, O10 and O11 have 2 H at 0.97 to 1.00 Å (105 to 106° apart) and 1 Ca at 2.46 to 2.59 Å. O12 has 2 H at 0.98 and 0.99 Å (104° apart).", "The strongest bonds, judged by their lengths, form separate Ca₂H₂₂B₆O₂₂ and H₂O groups, and the shortest contact between those is H–O at 1.79 Å. Between atoms other than H it is O–O at 2.77 Å.", "DFT ends in this structure both from the starting structure and from a learned potential's guess.", "Formation energy: −1.439 eV per atom, from fcc Ca (space group Fm-3m), H₂ molecules, α-rhombohedral B (space group R-3m) and O₂ molecules.", "Magnetism: no moments survive from a start with parallel spins.", "Band gap (RPBE): 5.00 eV, indirect, from the zone-boundary point k = (0.5, 0, 0) to Γ. The least direct gap is 5.03 eV, at Γ. Here k is in the reciprocal axes of the conventional cell."]}, "run_times": {"this_calculation": ["The learned potential PET-MAD, first guess at the structure, which DFT may not use (116 atoms): 77 s on 4 vCPUs (AMD EPYC).", "RPBE single point, 2 runs (116 atoms, 12 k-points, spin-polarised): 26 s to 2.8 min each on 16 vCPUs (Intel Xeon).", "RPBE relaxation, 5 runs (116 atoms): from 9 s (6 k-points, 2 steps) to 86 s (6 k-points, 9 steps) on 16 vCPUs, summing to 2.9 min.", "RPBE single point with band energies, 2 runs (116 atoms, 12 k-points): 71 s (bands at 20 k-points) and 1.8 min (bands at 37 k-points) on 16 vCPUs (Intel Xeon).", "Together these used 2.5 vCPU-hours."]}}